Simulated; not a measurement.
{"formula": "LaAg2Al5", "space_group": "Immm", "property": "plasma frequency and Fermi velocity", "method": {"name": "r²SCAN", "program": "The DFT code and BoltzTraP2 26.3.1", "known_error": "In our tests on 28 metals, its plasma frequencies missed the measured ones by 13% in the median and were mostly too high, most of all in the magnets Fe and FeSn, at 1.7 and 2.6 times the measured."}, "notes": ["BoltzTraP2 interpolated the bands from 560 irreducible k-points. The sums over the Fermi surface are at 300 K, without spin–orbit coupling. The plasma frequency is Drude's, unscreened. All electrons are taken to have one mean free path λ, which isn't calculated. Correlations that make electrons heavier are left out."], "values": {"plasma_frequency_eV": 4.32, "rms_fermi_velocity_1e5_m_per_s": 6.58, "resistivity_times_mean_free_path_1e-16_ohm_m2": 18.7, "lowest_plasma_frequency_eV": 3.62, "highest_plasma_frequency_eV": 4.99, "resistivity_times_mean_free_path_along_best_axis_1e-16_ohm_m2": 15.0, "resistivity_times_mean_free_path_along_worst_axis_1e-16_ohm_m2": 24.3}, "structure": {"cell": {"a": 4.178, "b": 7.364, "c": 10.163}, "sites": [["La", "2a", 0, 0, 0], ["Ag", "4j", 0.5, 0, 0.2502], ["Al", "2d", 0.5, 0, 0.5], ["Al", "8l", 0, 0.1854, 0.3601]], "relaxed_in": "r²SCAN", "starting_structure": "a calculated one from the Alexandria database"}, "ground_state": {"method": "r²SCAN", "program": "dft", "energy_above_hull_meV_per_atom": 35, "magnetic_order": "none"}, "notes_on_the_results": {"notes": ["The plasma frequency is 4.99 eV along a, 4.25 along c and 3.62 along b, with a root mean square of 4.32. On their own k-mesh, these sums have 0.32 states per eV and atom at the Fermi level.", "The resistivity times λ is 15.0 × 10⁻¹⁶ Ω m² along a, 18.9 along c and 24.3 along b, with a harmonic mean of 18.7."]}, "run_times": {"this_property": ["r²SCAN single point with band energies (8 atoms, 288 k-points, bands at 98 k-points): 15 s on 4 vCPUs (AMD EPYC).", "r²SCAN single point with band energies, 4 runs (8 atoms, 288 k-points): from 9 s (bands at 244 k-points) to 13 s (bands at 560 k-points) on 16 vCPUs (AMD EPYC), summing to 46 s.", "BoltzTraP2, band interpolation and Boltzmann transport, 3 runs (8 atoms, 5 bands): from 8 s (98 irreducible k-points) to 13 s (560 irreducible k-points) on 4 vCPUs (AMD EPYC), summing to 29 s.", "Together these used 15 vCPU-minutes."]}}